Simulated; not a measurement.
{"material": "amorphous C₆₂B₂₂N₁₆ at 2.253 g/cm³", "family": "covalent amorphous films", "design": {"base": "C", "second": "B", "second_percent": 22, "third": "N", "third_percent": 16, "fourth": null, "fourth_percent": 0, "packing": 65}, "method": "VASP, version 6.6.1. Learned potentials (NEP89, and with Si also a NEP fitted to PBEsol) cool six melts of 100 to 155 atoms at the design's density, with springs that keep H₂, N₂ and O₂ from forming, and with Si also keep O from bonding to C or H. Each melt is cooled at four rates, and PET-MAD anneals the lowest in energy of those with no crystallites or stacked layers, so a design can end amorphous only because it was cooled faster. r²SCAN+rVV10 (PAW, one k-point) relaxes each glass's atoms at 0 K, and gives its stresses under strains of 1.5%, in which the potential proposes how the ions follow. Directions in which it slides are pinned, which can raise a modulus and lower κ, and a cell over 1.6 times as stiff as the median is left out. On four cells, r²SCAN gives the spectrum of independent electrons, whose empty bands are raised by HSE06's shift, and a finite field gives ε∞ and the Born charges, for κ. Where those miss their sum rule by over 0.015 e an atom the field is run again, and one that stays over 0.1 is left out. The index is from that ε∞, with the spectrum's dispersion. A cell has no ε∞ where its r²SCAN gap at the field's one k-point is under 0.25 eV, or where ε∞ differs by over 1.4 times between axes, is over 20, or lies far above its own spectrum's sum. Each cell's numbers of atoms are rounded so that it has an even number of electrons. The random starts are fixed, so a design always gives the same cells, and designs a point or two apart often share some.", "check_against_measurements": {"summary": "Against measurements on deposited films, at their measured densities, this method's mean error, and its root-mean-square error in a change, were: Young's modulus 15% high and 31% (9 cases, and 4 with no value); index 31% high and 76% (10 cases, and 7 with no value); dielectric constant κ 4% low and 23% (13 cases, and 1 with no value). Over amorphous materials of all sorts, they were 1% high and 2% for 50 bond lengths, and 1% high and 13% for 53 coordination numbers. The index did no better than predicting no change. No formation energy or thermal conductivity was compared.", "properties": {"Young's modulus": {"bar": "missed, with an error in a change of 31%, against a bar of 22% and 143% for predicting no change", "least_change_taken_as_resolved": "37%"}, "dielectric constant κ": {"bar": "missed, with an error in a change of 23%, against a bar of 15% and 40% for predicting no change", "least_change_taken_as_resolved": "27%"}, "mean bond length": {"bar": "missed, with an error in a change of 2.7% among films, against a bar of 2% and 22% for predicting no change", "least_change_taken_as_resolved": "4%"}, "mean coordination number": {"bar": "missed, with an error in a change of 13% (15% among films), against a bar of 10% and 69% for predicting no change", "least_change_taken_as_resolved": "17%"}}, "failed": {"refractive index": "an error in a change of 76%, against a bar of 3.5% and 18% for predicting no change"}}, "no_result": "Too few cells gave a relaxed glass. 4 of the 6 melts ended with crystallites or stacked layers, and are left out. Cell 4 gave no response to a field. Its ε∞ was very uneven or far too large, as a level in the gap can make it, and is left out.", "run_times": ["melt and quenches on learned NEPs in LAMMPS, and an anneal on PET-MAD-S 1.6, 6 runs (100 atoms): 4,163 to 6,664 s each on 4 vCPUs (AMD EPYC).", "r²SCAN+rVV10 relaxation in VASP, 2 runs (100 atoms): 597 to 785 s each on 16 vCPUs (AMD EPYC).", "r²SCAN response to a field in VASP (100 atoms): 1,711 s on 16 vCPUs (AMD EPYC).", "r²SCAN+rVV10 force constants in VASP (100 atoms): 741 s on 16 vCPUs (AMD EPYC).", "r²SCAN+rVV10 elastic constants in VASP, 2 runs (100 atoms): 691 to 713 s each on 16 vCPUs (AMD EPYC).", "HSE06 levels in VASP (100 atoms): 62 s on 16 vCPUs (AMD EPYC).", "r²SCAN optical spectrum in VASP (100 atoms): 287 s on 16 vCPUs (AMD EPYC)."]}